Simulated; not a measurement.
{"formula": "NaPuMoO4(SO4)", "space_group": "I-4", "property": "magnetic ordering temperature, exchange couplings and magnons", "method": {"name": "r²SCAN+U (U = 1 eV on Pu and 2.7 eV on Mo) fit to collinear orders' energies, with a classical Monte Carlo", "program": "The DFT code and UppASD 6.0.2", "known_error": "Our tests had too few crystals with such spins to give its error."}, "notes": ["These values belong to the calculated collinear order, which may well not be the real one, and another order would have others.", "The couplings are from the energies of collinear orders, with the relaxed crystal held. 6 runs were made, in cells of up to 24 atoms. The k-meshes have 32 to 40 points. The order's distortion, which is averaged out of the structure, is left out of these runs too. It lowers the calculated order, so the model can understate that order's stability and its ordering temperature.", "The Curie–Weiss temperature is much rougher than an ordering temperature, and can have the wrong sign where couplings compete.", "With the same couplings, quantum spins S would have mean-field and Curie–Weiss temperatures (S + 1)/S times as large as these classical ones.", "With a U the couplings and magnons may still be too strong. Classical spins order too low, which can hide that in the temperature.", "The remaining notes are on the crystal's structure and ground state.", "With spin–orbit coupling a gap in r²SCAN+U is usually too narrow, so it needn't be nearer the real one than the gap without.", "r²SCAN+U can choose the wrong magnetic order, or give one to a crystal that really has none."], "caution": "The crystal's structure or ground state is in some doubt; see the notes after the results.", "structure": {"cell": {"a": 5.125, "c": 11.687}, "sites": [["Na", "2a", 0, 0, 0], ["Pu", "2c", 0, 0.5, 0.25], ["Mo", "2b", 0, 0, 0.5], ["S", "2d", 0, 0.5, 0.75], ["O", "8g", 0.1264, 0.2598, 0.4167], ["O", "8g", 0.1296, 0.7023, 0.8213]], "relaxed_in": "r²SCAN+U (U = 1 eV on Pu and 2.7 eV on Mo)", "starting_structure": "a calculated one from the Open Quantum Materials Database"}, "values": {"curie_temperature_K": null}, "ground_state": {"method": "r²SCAN+U", "program": "dft", "energy_above_hull_meV_per_atom": 0, "magnetic_order": "ferromagnetic", "kind_of_order_is_decided_in_this_method": false}, "notes_on_the_results": {"notes": ["Because of the f moments of Pu, none of the figures below is given as a value.", "They are fitted to E = −Σ J e·e over pairs of unit vectors, so a positive J favours parallel spins. There are 3 couplings, out to 7.2 Å, which take in those of longer bonds. They have as many terms as there are energies, so nothing tests the fit. The spins are Pu 5.0 μB, by the orders' net moments. Spin–orbit coupling is left out, and the functional describes the f moments of Pu badly, so what follows may be far from the truth.", "The chief couplings in meV, each with the first atom's number of such neighbours: Pu–Pu +0.03 (4 at 5.13 Å), +0.03 (8 at 6.88 Å), +0.06 (4 at 7.25 Å).", "All of one atom's couplings add up to: Pu +0.60 meV.", "In the model this order is stable against every small turn, so no spiral, canting or other order lies lower.", "In a classical Monte Carlo (UppASD) it orders at 1.9 K, against 2.3 K in mean field. The Curie–Weiss temperature is +2.3 K for these classical spins.", "Magnons, by UppASD's linear spin-wave theory without anisotropy: their band is 0.34 meV wide, and the stiffness D of ħω = Dq² is 1.8 meV Å², the geometric mean of three principal values that run from 1.5 to 1.9. That is an exchange stiffness A of 0.02 pJ/m.", "The remaining notes are on the crystal's structure and ground state.", "The ground state's moments on plutonium are the spins alone, without the orbital moments that spin–orbit coupling brings. The real moments on plutonium, and their order, may be quite different, or they may vanish.", "The magnetic order is undecided, since the lowest states are too close to rank with confidence.", "The gap depends on the order: in r²SCAN+U and on the same k-points, another state, with opposed spins and no net moment, has a gap that is 0.15 eV wider.", "An order of the f orbitals strains the crystal by up to 0.4% and shifts atoms by up to 0.02 Å, which is averaged out in the structure that is given."]}, "run_times": {"this_property": ["r²SCAN+U single point, 2 runs (24 atoms, 40 k-points, spin-polarised): 67 to 94 s each on 16 vCPUs (Intel Xeon).", "r²SCAN+U single point, 4 runs (24 atoms, 32 k-points, spin-polarised): 1.7 to 2.0 min each on 4 vCPUs (AMD EPYC), summing to 7.5 min.", "UppASD, classical Heisenberg Monte Carlo temperature scan with the model's ground state and spin waves (1 spin and 8 couplings per cell, supercells of some thousands of spins): 20 s on 16 vCPUs (AMD EPYC).", "Together these used 78 vCPU-minutes."]}}